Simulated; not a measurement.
{"formula": "CeGdAs", "space_group": "I4/mmm", "property": "relaxed structure and formation energy", "method": {"name": "r²SCAN", "program": "dft", "known_error": "On compounds other than oxides and halides in our tests, it missed measured formation enthalpies by 0.06 eV per atom and volumes by 1.6% on average. Its competing phases and elements may have used any of our builds. Put on one zero, their energies agreed within 0.13 meV per atom in nine of ten, but about one magnetic run in fifty ended in another state."}, "notes": ["A learned potential took the relaxation's first steps, and DFT finished it. No distortion of lower symmetry was looked for, except any that an order of spins or orbitals brings, so the crystal may be unstable against one.", "The hull is built from a list of measured and predicted phases of these elements, in the same method. Most of those were relaxed by a learned potential and then loosely by DFT, which in a few left the potential's cell as it was.", "The states at the Fermi level are averaged over about 0.1 eV.", "Our list of phases has no other structure of this formula, so none was compared.", "r²SCAN leaves the 4f electron of trivalent Ce at the Fermi level, which can make an insulator a metal. A partly filled 4f shell has several states in r²SCAN, and a calculation can end in one that is up to 0.1 eV per atom above the lowest.", "r²SCAN can give a metal moments that are too large, or that the real one lacks, and can choose the wrong order.", "The moment on Ce is the spin alone, without the orbital moment, which opposes the spin and is usually larger."], "structure": {"cell": {"a": 4.166, "c": 16.984}, "sites": [["Ce", "4c", 0, 0.5, 0], ["Gd", "4e", 0, 0, 0.1819], ["As", "4e", 0, 0, 0.361]], "relaxed_in": "r²SCAN", "before_relaxation": {"source": "a guess, made by putting other elements into another crystal's structure, and relaxing or resizing it with learned potentials", "space_group": "I4/mmm", "cell": {"a": 4.151, "c": 17.208}, "sites": [["Ce", "4c", 0, 0.5, 0], ["Gd", "4e", 0, 0, 0.1848], ["As", "4e", 0, 0, 0.3619]]}}, "values": {"formation_energy_eV_per_atom": -1.173, "energy_above_hull_meV_per_atom": 0, "cohesive_energy_eV_per_atom": 4.79, "band_gap_eV": 0.0, "states_at_fermi_level_per_eV_per_atom": 1.0, "unenhanced_sommerfeld_coefficient_mJ_per_K2_per_mol_of_atoms": 2.36, "density_g_per_cm3": 8.39, "volume_Å3_per_atom": 24.57, "magnetic_order": "ferrimagnetic", "kind_of_order_is_decided_in_this_method": true, "net_moment_μB_per_formula_unit": 6.8, "dimensions_of_bonding": 3, "is_polar": false, "nearest_neighbours_Å": {"Ce–Ce": 2.95, "Gd–As": 3.03}, "neighbours": {"Ce": "4 Ce at 2.95 Å, 4 As at 3.15 Å and 4 Gd at 3.73 Å", "Gd": "5 As (4 at 3.03 and 1 at 3.04 Å), 4 Ce at 3.73 Å and 4 Gd at 3.75 Å", "As": "5 Gd (4 at 3.03 and 1 at 3.04 Å) and 4 Ce at 3.15 Å"}, "lowest_mixture_of_other_formulas": [{"formula": "CeAs", "space_group": "Fm-3m", "share_of_atoms": 0.667, "formation_energy_eV_per_atom": -1.752, "structure_is_from": "the Materials Project"}, {"formula": "Gd", "share_of_atoms": 0.333}], "energy_above_that_mixture_meV_per_atom": -5}, "notes_on_the_results": {"notes": ["Through its 4 As, Ce shares edges with 6 Ce and 4 Gd, and corners with 12 Gd. Through its 5 As, Gd shares edges with 4 Ce and 8 Gd, and corners with 12 Ce and 4 Gd (Gd–As–Gd 152°).", "The formation energy is relative to fcc Ce, ferromagnetic hcp Gd and black As (not its usual form).", "The relaxed crystal is itself among the listed phases, one built by analogy with a form of CeSmAs."]}, "run_times": {"relaxation_and_ground_state": ["The learned potential PET-OMat, first guess at the structure, which DFT may not use (6 atoms): 10 s on 4 vCPUs (AMD EPYC).", "r²SCAN single point, 6 runs (6 atoms, spin-polarised): from 58 s to 3.8 min (both of those: 243 k-points, light settings) on 4 vCPUs (Intel Xeon), summing to 13 min.", "r²SCAN relaxation (6 atoms, 243 k-points, spin-polarised, 6 steps): 67 s on 16 vCPUs (Intel Xeon).", "r²SCAN single point, 5 runs (12 atoms, spin-polarised): from 14 s (144 k-points, light settings) to 43 s (288 k-points) on 16 vCPUs (Intel Xeon), summing to 2.6 min.", "r²SCAN single point, 5 runs (spin-polarised): from 24 s (6 atoms, 243 k-points, light settings) to 84 s (6 atoms, 576 k-points) on 4 vCPUs (Intel Xeon), summing to 3.3 min.", "r²SCAN relaxation, 2 runs (12 atoms, spin-polarised): 41 s (288 k-points, 4 steps) and 44 s (160 k-points, 6 steps) on 16 vCPUs (Intel Xeon).", "r²SCAN single point with band energies (6 atoms, 576 k-points, bands at 282 k-points, spin-polarised): 37 s on 16 vCPUs (Intel Xeon).", "Together these used 2.7 vCPU-hours."]}}